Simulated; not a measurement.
{"material": "amorphous SiO₂/largely crystalline HfO₂ with an oxide layer of Ag", "family": "dipole layers between amorphous silica and largely crystalline hafnia", "design": {"dopant": "Ag", "codopant": null, "share": 50}, "added_cations_1e14_per_cm2": {"Ag": 7.26}, "method": "Learned potentials made this structure. NEP89 quenched the two films, and PET-MAD relaxed them, and then, with every mass set to 25 u, melted the middle of the stack at 5000 K, held it at 3200 K for 4.5 ps, cooled it to 1400 K in 9 ps and then to 100 K, and relaxed it. r²SCAN at 500 eV (PAW, Γ point, dipole correction) then relaxed it for up to 12 steps, towards 0.12 eV/Å. Atoms tagged 0 stayed where the potentials put them, and those tagged 2 moved as one body. The undoped stacks' and crystalline oxides' values were calculated beforehand in the DFT code, with the same PAW files. A threshold shift is the vacuum step of a blank, which is the same stack with a layer of HfO₂, less this stack's.", "check_against_measurements": "This method missed its check: for six elements, differences between mean shifts were 0.32 V off, where 0.25 was allowed and predicting no change gives 0.44. That supports a large change's direction, and not its size. The other quantities are unchecked. No measured shift was compared for Ag.", "limits": "There is no silicon channel, gate metal or fixed charge, and the layer was put at the interface by hand. The potentials have no explicit long-range electrostatics. PET-MAD's energies favour large dipoles more than r²SCAN's do, so it probably exaggerates differences between layers. The slab's free faces can set its gap. The melt's height is fixed by an assumed volume for each oxide, which the added thickness mostly repeats.", "note": "This is one small glass. Its step scatters from glass to glass by 0.6 to 1.2 V, depending on the layer, so only the mean of many is a prediction. A state's shares are as the DFT code divides it among the atoms, and another division would give other shares.", "zero_of_the_shifts": "The blank only adds HfO₂ to HfO₂, which should shift nothing, yet its vacuum step lies 0.26 ± 0.05 V from that of the stack with no layer, for an unknown cause. So the zero of these shifts is unsure by about that much, and those from the blank were mostly more negative than the measured ones.", "threshold_shift_of_all_cells_V": {"mean": -0.943, "standard_error": 0.082, "cells": 121, "mean_from_the_stack_with_no_layer": -0.669}, "r2SCAN": {"vacuum_step_hafnia_less_silica_eV": -1.176, "slab_gap_eV": 2.041, "highest_filled_state_shares": {"O": 0.44, "Si": 0.02, "Hf": 0.01, "Ag": 0.53}, "lowest_empty_state_shares": {"O": 0.37, "Si": 0.01, "Hf": 0.1, "Ag": 0.52}, "threshold_shift_V": -0.501, "largest_force_left_eV_per_angstrom": 0.115, "dopants": {"Ag": {"effective_coordination_number": 3.14, "oxygen_bond_angstrom": 2.297, "share_of_its_oxygens_on_Si": 0.48, "share_of_its_oxygens_on_Hf": 0.57}}, "Si_O_Si_bridges": 45, "oxygens_on_one_Si": 6, "O_O_bonds": 0}, "structure_from_the_learned_potentials": {"cell_angstrom": [10.5, 10.5, 29.0], "elements": "O O O O Si O O Si Si Si O O Si O O O O Si Si O O O O O Si Si O Si O O O O O Si Si Si O Si Si Si Si O O O O O O Si O O O O O O O O O O Si Si Si O O Si O O Si O O O Si O O O Hf O O Hf O O O Hf O O Hf O Hf Hf O O O O Hf Hf Hf O O O Hf Hf O O O O O O O Hf Hf Hf Hf O O Hf Hf O O O O Hf O O Hf Hf O Hf O Hf O O O Hf O O O O O O Hf O O O O O Ag Ag O Ag O Ag Ag Ag Ag O O Ag", "tags": "010010111110011101101110100110101000000001110010011010100001000001101110212112121222212221121112211222222211111112221111121121121212121222221211111111111111", "positions_angstrom": [[6.782, 2.084, 7.734], [9.109, 8.078, 11.287], [2.41, 1.189, 8.532], [6.141, 0.869, 5.494], [1.147, 5.216, 12.381], [6.708, 7.78, 6.763], [6.34, 5.772, 11.84], [10.458, 0.693, 11.751], [10.023, 5.038, 10.001], [5.713, 9.135, 12.898], [4.35, 2.189, 12.196], [4.824, 8.987, 5.615], [7.979, 6.825, 7.181], [4.442, 4.521, 13.302], [4.636, 6.314, 9.893], [0.724, 5.711, 10.872], [10.348, 5.186, 8.416], [2.466, 0.275, 9.908], [8.277, 7.346, 10.088], [9.706, 1.882, 8.137], [1.42, 0.644, 11.07], [7.307, 8.897, 13.007], [8.604, 5.775, 10.285], [5.014, 4.557, 7.931], [5.041, 1.058, 11.284], [10.426, 5.354, 6.801], [1.465, 5.712, 6.349], [9.561, 3.314, 12.351], [2.188, 9.248, 9.508], [2.702, 5.34, 8.627], [9.708, 3.585, 10.701], [10.083, 3.88, 6.244], [10.487, 2.007, 12.666], [9.359, 0.531, 8.971], [7.016, 2.098, 6.121], [4.957, 0.007, 6.223], [5.346, 5.989, 5.673], [6.513, 0.741, 8.591], [1.21, 9.049, 8.255], [5.143, 7.518, 6.282], [9.977, 2.309, 6.59], [6.742, 7.804, 10.201], [9.925, 10.002, 12.704], [10.29, 4.59, 13.058], [9.336, 6.486, 6.305], [7.905, 10.429, 8.61], [3.924, 0.239, 10.512], [2.366, 6.455, 7.5], [0.948, 1.643, 6.255], [5.724, 0.145, 12.389], [6.124, 1.354, 10.082], [7.331, 5.355, 7.37], [1.698, 6.374, 13.327], [8.602, 1.874, 5.781], [4.16, 3.865, 10.464], [1.222, 7.476, 8.045], [6.362, 3.542, 5.721], [3.753, 7.246, 7.146], [2.174, 0.802, 6.935], [5.643, 6.912, 10.988], [5.979, 4.816, 6.651], [10.334, 9.829, 8.53], [5.356, 10.391, 7.82], [4.13, 4.898, 9.248], [1.809, 9.721, 6.907], [4.938, 8.057, 11.943], [3.78, 3.705, 12.094], [3.577, 0.885, 6.115], [9.383, 0.808, 10.542], [2.187, 3.966, 12.144], [8.925, 8.711, 12.798], [8.545, 7.534, 8.501], [7.728, 5.589, 21.679], [9.425, 1.641, 19.716], [2.477, 6.708, 21.976], [5.989, 4.29, 19.67], [0.879, 10.014, 17.67], [9.479, 1.457, 21.977], [8.795, 9.514, 18.344], [7.726, 8.115, 21.487], [7.572, 7.154, 17.871], [4.227, 4.124, 23.076], [4.218, 2.868, 21.492], [5.977, 8.081, 23.439], [2.476, 1.459, 21.977], [6.8, 7.41, 15.548], [5.979, 6.707, 21.971], [4.226, 9.374, 23.074], [2.48, 5.274, 23.505], [0.894, 2.016, 17.825], [4.607, 4.461, 17.502], [0.724, 8.115, 21.489], [7.746, 8.32, 19.454], [2.496, 0.488, 18.274], [4.223, 3.219, 19.337], [5.98, 5.273, 23.499], [0.725, 2.865, 21.494], [4.229, 1.77, 17.848], [5.955, 0.672, 18.028], [5.978, 1.457, 21.975], [9.478, 2.83, 23.447], [2.474, 8.081, 23.445], [5.977, 0.021, 23.502], [2.478, 0.023, 23.503], [4.226, 0.342, 21.683], [7.726, 2.865, 21.491], [6.013, 1.742, 19.805], [9.391, 5.773, 18.18], [7.807, 3.044, 19.358], [0.842, 3.368, 19.333], [4.417, 8.502, 19.287], [6.664, 9.788, 16.593], [7.678, 1.728, 17.743], [0.727, 9.37, 23.074], [7.728, 9.369, 23.072], [9.478, 0.02, 23.504], [4.814, 9.033, 14.258], [9.921, 7.218, 16.779], [5.924, 7.009, 19.853], [8.519, 8.53, 16.111], [9.354, 6.989, 19.818], [7.728, 0.34, 21.685], [5.262, 8.518, 16.116], [6.05, 5.663, 18.214], [9.476, 8.078, 23.442], [9.729, 0.704, 17.728], [7.754, 4.581, 17.802], [7.729, 4.123, 23.072], [9.167, 10.481, 15.909], [9.476, 5.272, 23.501], [2.609, 4.335, 19.559], [0.728, 4.122, 23.078], [9.475, 4.228, 19.65], [5.976, 2.832, 23.443], [2.516, 1.752, 19.852], [0.728, 0.338, 21.684], [0.729, 5.587, 21.685], [2.476, 2.832, 23.449], [9.479, 6.706, 21.972], [4.219, 8.117, 21.489], [0.628, 4.884, 17.867], [4.226, 5.591, 21.684], [4.2, 9.793, 17.51], [6.07, 9.609, 19.379], [0.709, 8.325, 19.156], [0.728, 6.76, 15.16], [2.743, 9.461, 19.599], [6.856, 3.707, 11.122], [4.568, 7.227, 17.638], [3.808, 6.765, 13.777], [4.444, 4.402, 15.399], [2.532, 5.74, 17.203], [6.625, 6.082, 13.907], [8.105, 2.992, 12.922], [9.272, 8.024, 14.219], [8.459, 1.434, 14.455]]}, "structure_after_r2SCAN": {"cell_angstrom": [10.5, 10.5, 29.0], "elements": "O O O O Si O O Si Si Si O O Si O O O O Si Si O O O O O Si Si O Si O O O O O Si Si Si O Si Si Si Si O O O O O O Si O O O O O O O O O O Si Si Si O O Si O O Si O O O Si O O O Hf O O Hf O O O Hf O O Hf O Hf Hf O O O O Hf Hf Hf O O O Hf Hf O O O O O O O Hf Hf Hf Hf O O Hf Hf O O O O Hf O O Hf Hf O Hf O Hf O O O Hf O O O O O O Hf O O O O O Ag Ag O Ag O Ag Ag Ag Ag O O Ag", "tags": "010010111110011101101110100110101000000001110010011010100001000001101110212112121222212221121112211222222211111112221111121121121212121222221211111111111111", "positions_angstrom": [[6.782, 2.084, 7.734], [9.299, 8.239, 11.109], [2.41, 1.189, 8.532], [6.141, 0.869, 5.494], [1.438, 5.208, 12.255], [6.708, 7.78, 6.763], [6.433, 5.515, 11.721], [10.512, 0.809, 11.73], [10.131, 5.063, 10.015], [5.975, 8.975, 12.884], [4.415, 2.04, 12.154], [4.824, 8.987, 5.615], [7.979, 6.825, 7.181], [4.595, 4.313, 13.266], [4.664, 6.294, 9.912], [0.924, 5.669, 10.771], [10.348, 5.186, 8.416], [2.481, 0.286, 9.909], [8.382, 7.382, 10.085], [9.706, 1.882, 8.137], [1.484, 0.791, 11.067], [7.581, 8.816, 12.985], [8.773, 5.855, 10.381], [5.014, 4.557, 7.931], [5.086, 0.902, 11.262], [10.426, 5.354, 6.801], [1.465, 5.712, 6.349], [9.688, 3.504, 12.447], [2.129, 9.266, 9.544], [2.702, 5.34, 8.627], [9.779, 3.646, 10.775], [10.083, 3.88, 6.244], [10.46, 2.081, 12.716], [9.359, 0.531, 8.971], [7.016, 2.098, 6.121], [4.957, 0.007, 6.223], [5.346, 5.989, 5.673], [6.513, 0.741, 8.591], [1.21, 9.049, 8.255], [5.143, 7.518, 6.282], [9.977, 2.309, 6.59], [6.835, 7.729, 10.295], [10.057, 10.086, 12.672], [10.59, 4.717, 13.058], [9.336, 6.486, 6.305], [7.905, 10.429, 8.61], [3.959, 0.137, 10.456], [2.366, 6.455, 7.5], [0.948, 1.643, 6.255], [5.818, -0.054, 12.294], [6.158, 1.32, 10.089], [7.331, 5.355, 7.37], [2.241, 6.382, 12.954], [8.602, 1.874, 5.781], [4.228, 3.802, 10.413], [1.222, 7.476, 8.045], [6.362, 3.542, 5.721], [3.753, 7.246, 7.146], [2.174, 0.802, 6.935], [5.754, 6.745, 11.006], [5.979, 4.816, 6.651], [10.334, 9.829, 8.53], [5.356, 10.391, 7.82], [4.13, 4.898, 9.248], [1.809, 9.721, 6.907], [5.138, 7.832, 12.079], [3.902, 3.575, 12.04], [3.577, 0.885, 6.115], [9.418, 0.873, 10.533], [2.309, 3.833, 12.088], [9.188, 8.714, 12.671], [8.545, 7.534, 8.501], [8.817, 5.313, 21.409], [10.489, 1.382, 19.438], [3.566, 6.432, 21.706], [7.081, 4.023, 19.395], [1.942, 9.712, 17.453], [10.568, 1.18, 21.707], [9.81, 9.294, 18.183], [8.815, 7.839, 21.217], [8.62, 6.904, 17.595], [5.316, 3.848, 22.806], [5.307, 2.592, 21.223], [7.066, 7.805, 23.169], [3.565, 1.183, 21.707], [7.555, 6.968, 15.393], [7.068, 6.431, 21.701], [5.315, 9.098, 22.804], [3.568, 4.998, 23.236], [1.973, 1.741, 17.569], [5.681, 4.156, 17.269], [1.813, 7.838, 21.22], [8.795, 8.031, 19.208], [3.556, 0.207, 18.041], [5.304, 2.954, 19.058], [7.069, 4.997, 23.229], [1.814, 2.589, 21.225], [5.307, 1.485, 17.588], [7.015, 0.377, 17.789], [7.067, 1.181, 21.706], [10.567, 2.553, 23.177], [3.563, 7.805, 23.175], [7.066, -0.255, 23.232], [3.567, -0.253, 23.233], [5.315, 0.066, 21.414], [8.815, 2.589, 21.222], [7.105, 1.468, 19.535], [10.447, 5.514, 17.9], [8.88, 2.78, 19.07], [1.922, 3.099, 19.061], [5.452, 8.242, 19.106], [7.628, 9.447, 16.336], [8.71, 1.476, 17.43], [1.816, 9.094, 22.804], [8.817, 9.093, 22.802], [10.567, -0.256, 23.234], [5.27, 8.871, 14.343], [10.904, 7.035, 16.538], [7.0, 6.728, 19.584], [9.398, 8.271, 15.891], [10.43, 6.72, 19.536], [8.817, 0.064, 21.415], [6.142, 8.184, 15.951], [7.108, 5.388, 17.922], [10.565, 7.802, 23.172], [10.81, 0.386, 17.491], [8.819, 4.316, 17.519], [8.818, 3.847, 22.802], [10.151, 10.174, 15.723], [10.565, 4.996, 23.231], [3.687, 4.075, 19.285], [1.817, 3.846, 22.808], [10.553, 3.96, 19.349], [7.065, 2.556, 23.174], [3.596, 1.502, 19.591], [1.817, 0.062, 21.414], [1.818, 5.311, 21.415], [3.565, 2.556, 23.179], [10.568, 6.43, 21.702], [5.308, 7.841, 21.22], [1.716, 4.668, 17.594], [5.315, 5.315, 21.414], [5.242, 9.508, 17.369], [7.126, 9.328, 19.155], [1.964, 7.839, 18.803], [1.594, 6.737, 14.877], [3.776, 9.221, 19.418], [7.038, 3.484, 11.027], [5.48, 6.917, 17.489], [4.284, 6.48, 13.97], [5.093, 4.095, 15.276], [3.508, 5.779, 17.208], [7.208, 5.566, 13.774], [8.26, 3.377, 13.14], [9.744, 7.879, 13.924], [9.032, 1.488, 14.713]]}, "run_times": ["melt and quench of 2 cells with the learned potential PET-MAD, 64 runs (156 atoms): 2,082 to 5,046 s each on 4 vCPUs (AMD EPYC, Intel Xeon).", "r²SCAN relaxation, 124 runs (156 atoms): 103 to 966 s each on 16 vCPUs (AMD EPYC, Intel Xeon).", "HSE06 single point, 4 runs (156 atoms): 426 to 676 s each on 16 vCPUs (AMD EPYC, Intel Xeon)."]}